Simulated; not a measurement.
{"formula": "YPt6Ga", "space_group": "P4/mmm", "property": "Bader charges", "method": {"name": "r²SCAN, with Bader's analysis of the density", "program": "our DFT code", "known_error": "In our tests on over 100 crystals, our DFT code's and VASP's mean charges of an element differed by 0.01 e in the median, and by about 0.3 e at most, in perchlorates, where our DFT code's match a calculation with all the electrons."}, "notes": ["Sites are numbered by element in the order of the structure's list, and are given only where an element's atoms differ by 0.05 e or more.", "A Bader charge is not an oxidation state: in a salt it's usually smaller, and in an alloy it also counts how the atoms share the space.", "Our own script averages the atoms' charges, and gives any maximum of the density on a bond between two like atoms of a non-metal or metalloid to those atoms.", "Electrons between the atoms, as in an electride, count as an atom's unless the density has a maximum there.", "The values leave out spin–orbit coupling."], "structure": {"cell": {"a": 4.036, "c": 7.899}, "sites": [["Y", "1a", 0, 0, 0], ["Pt", "1c", 0.5, 0.5, 0], ["Pt", "1d", 0.5, 0.5, 0.5], ["Pt", "4i", 0, 0.5, 0.2657], ["Ga", "1b", 0, 0, 0.5]], "relaxed_in": "r²SCAN", "starting_structure": "a calculated one from the Alexandria database"}, "values": {"mean_charges_e": {"Y": 1.8, "Pt": -0.46, "Ga": 0.98}, "charges_of_unlike_sites_e": {"Pt1": -0.62, "Pt2": -0.28, "Pt3": -0.47}, "mean_basin_volumes_Å3": {"Y": 12.0, "Pt": 17.7, "Ga": 10.4}}, "ground_state": {"method": "r²SCAN", "program": "our DFT code", "energy_above_hull_meV_per_atom": 17, "magnetic_order": "none"}, "run_times": {"this_property": ["Our DFT code, r²SCAN single point with Bader charges (8 atoms, 648 k-points): 21 s on 4 vCPUs (AMD EPYC)."]}}